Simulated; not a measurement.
{"formula": "Sr5P3", "space_group": "C2/m", "property": "relaxed structure and formation energy", "method": {"name": "r²SCAN+rVV10", "program": "dft", "known_error": "On compounds with a large volume per atom in our tests, it missed measured formation enthalpies by 0.06 eV per atom and volumes by 1.7% on average. Its competing phases and elements may have used any of our builds. Put on one zero, their energies agreed within 0.13 meV per atom in nine of ten, but about one magnetic run in fifty ended in another state."}, "notes": ["A learned potential took the relaxation's first steps, and DFT finished it. No distortion of lower symmetry was looked for, except any that an order of spins or orbitals brings, so the crystal may be unstable against one.", "A label such as Sr1 counts that element's sites, in the structure's order.", "The formation energy is relative to fcc Sr (ferromagnetic in r²SCAN+rVV10, unlike the real metal; the moments lower that metal by about 8 meV per Sr atom) and black P (measured enthalpies usually start from red P or else from white P, which lies higher).", "Its gap is called direct or indirect in the zone of the magnetic cell, which is twice as large as the crystal's primitive cell and folds its bands.", "r²SCAN+rVV10 can choose the wrong magnetic order, or give one to a crystal that really has none."], "caution": "Some of these results are doubtful; see the notes after them.", "values": {"formation_energy_eV_per_atom": -1.126, "energy_above_hull_meV_per_atom": 90, "cohesive_energy_eV_per_atom": 3.67, "band_gap_eV": 0.21, "gap_is_direct": false, "least_direct_gap_eV": 0.33, "density_g_per_cm3": 3.61, "volume_Å3_per_atom": 30.55, "magnetic_order": "antiferromagnetic", "kind_of_order_is_decided_in_this_method": true, "net_moment_μB_per_formula_unit": 0.0, "dimensions_of_bonding": 3, "is_polar": false, "nearest_neighbours_Å": {"Sr–P": 3.0}, "neighbours": {"Sr1": "4 P (1 at 3.00, 1 at 3.03 and 2 at 3.14 Å) [SrP₄, with angles of 96, 106, 114 and 116°]", "Sr2": "5 P at 3.01 to 3.39 Å [distorted SrP₅ trigonal bipyramid]", "Sr3": "5 P at 3.04 to 3.42 Å", "P1": "8 Sr at 3.01 to 3.25 Å", "P2": "8 Sr at 3.10 to 3.42 Å", "P3": "8 Sr at 3.00 to 3.39 Å"}, "shortest_distances_of_other_pairs_Å": {"Sr–Sr": 3.44}, "lowest_mixture_of_other_formulas": [{"formula": "Sr3P2", "space_group": "I-42d", "share_of_atoms": 0.938, "formation_energy_eV_per_atom": -1.271, "structure_is_from": "the Materials Project"}, {"formula": "Sr", "share_of_atoms": 0.062}], "energy_above_that_mixture_meV_per_atom": 65}, "structure": {"cell": {"a": 7.425, "b": 16.295, "c": 8.342, "beta": 104.43}, "sites": [["Sr", "4i", 0.2227, 0, 0.4744], ["Sr", "8j", 0.1929, 0.3078, 0.7115], ["Sr", "8j", 0.2408, 0.1081, 0.8912], ["P", "4g", 0, 0.2467, 0], ["P", "4h", 0, 0.1611, 0.5], ["P", "4i", 0.4508, 0, 0.2242]], "relaxed_in": "r²SCAN+rVV10", "before_relaxation": {"source": "a calculated one from the Alexandria database", "space_group": "C2/m", "cell": {"a": 7.431, "b": 16.457, "c": 8.426, "beta": 104.53}, "sites": [["Sr", "4i", 0.2328, 0, 0.4807], ["Sr", "8j", 0.1932, 0.307, 0.7088], ["Sr", "8j", 0.2434, 0.1095, 0.8901], ["P", "4g", 0, 0.2456, 0], ["P", "4h", 0, 0.1573, 0.5], ["P", "4i", 0.4399, 0, 0.2157]]}}, "notes_on_the_results": {"notes": ["The hull is built from a list of measured and predicted phases of these elements, in the same method. Most of those were relaxed by a learned potential and then loosely by DFT, which in a few left the potential's cell as it was. Unlike the crystal, the competing phases and elements weren't searched for opposed orders of spins that no one atom holds, which could lower some of them.", "Through its 4 P, Sr1 shares edges with 6 Sr, and corners with 16 Sr (Sr–P–Sr 83 to 144°). Through its 5 P, Sr2 shares faces with 2 Sr, edges with 7 Sr, and corners with 15 Sr (Sr–P–Sr 79 to 162°). Through its 5 P, Sr3 shares faces with 3 Sr, edges with 6 Sr, and corners with 14 Sr (Sr–P–Sr 83 to 151°).", "The crystal lies 90 meV per atom above another structure of this formula, one built by analogy with a form of Sr₅As₃, in space group P6_3/mcm. That structure has a formation energy of −1.217 eV per atom and 29.7 Å³ per atom, and is listed with 16 atoms in its primitive cell. On its own mesh of k-points, that structure's gap is zero in r²SCAN+rVV10 (a full calculation may find another magnetic order, and a gap that differs by about 1 eV).", "Each spin is spread over several atoms or lies between them. The spin density's absolute value adds up to 0.76 μB per formula unit, and the moments within atomic spheres, without their signs, to 0.15. The state that counts as parallel spins has a net moment of 0.97 μB per formula unit.", "In its magnetic order, a distortion shifts atoms by up to 0.01 Å, which is averaged out in the structure that is given."]}, "run_times": {"relaxation_and_ground_state": ["The learned potential PET-MAD, first guess at the structure, which DFT may not use (16 atoms): 12 s on 4 vCPUs (AMD EPYC).", "r²SCAN+rVV10 single point, 12 runs (16 atoms): from 10 s (3×3×3 k-mesh, spin-polarised) to 89 s (96 k-points, spin-polarised, light settings) on 16 vCPUs (Intel Xeon), summing to 7.5 min.", "r²SCAN+rVV10 relaxation, 2 runs (16 atoms, 80 k-points): 29 s (6 steps) and 67 s (spin-polarised, 7 steps) on 16 vCPUs (Intel Xeon).", "r²SCAN+rVV10 single point, 20 runs (spin-polarised): from 28 s (16 atoms, 36 k-points, light settings) to 5.0 min (16 atoms, 200 k-points) on 4 vCPUs (Intel Xeon), summing to 29 min.", "r²SCAN+rVV10 single point, 5 runs (32 atoms, 120 k-points, spin-polarised): 90 s to 8.2 min each on 16 vCPUs (Intel Xeon), summing to 15 min.", "r²SCAN+rVV10 relaxation (32 atoms, 120 k-points, spin-polarised, 7 steps): 8.7 min on 16 vCPUs (Intel Xeon).", "r²SCAN+rVV10 single point with band energies, 3 runs (32 atoms, 120 k-points, spin-polarised): from 2.5 min (bands at 117 k-points) to 2.8 min (bands at 30 k-points) on 16 vCPUs (Intel Xeon), summing to 8.0 min.", "Together these used 13 vCPU-hours."]}}